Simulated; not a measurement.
{"formula": "K4AgMg3F12", "space_group": "Im-3m", "property": "refractive index and optical absorption", "method": {"name": "r²SCAN by independent particles, moved to HSE06's gap, without excitons, local fields, phonons or spin–orbit coupling", "program": "dft", "known_error": "We have no test on magnets, and in our tests on 54 other crystals with direct gaps over 1.2 eV, it missed the refractive index measured below the gap by 3% on average."}, "notes": ["The onsets share the error of HSE06's gap. We have no test on such magnets, and in our tests on 44 magnetic insulators of 3d metals HSE06 missed the measured gap by 0.7 eV on average.", "The remaining notes are on the crystal's structure and ground state.", "r²SCAN can choose the wrong magnetic order, or give one to a crystal that really has none."], "caution": "Some of these results are doubtful; see the notes after them.", "structure": {"cell": {"a": 8.16}, "sites": [["K", "8c", 0.25, 0.25, 0.25], ["Ag", "2a", 0, 0, 0], ["Mg", "6b", 0, 0.5, 0.5], ["F", "12d", 0.25, 0, 0.5], ["F", "12e", 0.2645, 0, 0]], "relaxed_in": "r²SCAN", "starting_structure": "a calculated one from the Alexandria database"}, "values": {"refractive_index_at_long_wavelengths": 1.45, "electronic_permittivity": 2.1, "refractive_index_at_589_nm": 1.46, "abbe_number": null, "onset_of_direct_absorption_at_1_per_μm_eV": 2.63, "onset_above_band_gap_eV": 0.09, "onset_of_direct_absorption_at_10_per_μm_eV": 5.92, "direct_absorption_at_589_nm_per_μm": 0, "efficiency_of_an_ideal_solar_cell_0.5_μm_thick_by_direct_absorption_percent": 1.3}, "ground_state": {"method": "r²SCAN", "program": "dft", "energy_above_hull_meV_per_atom": 35, "magnetic_order": "ferromagnetic", "kind_of_order_is_decided_in_this_method": false}, "notes_on_the_results": {"notes": ["Every transition is moved up by 1.88 eV, which makes the least direct gap 2.59 eV, as in HSE06. The band gap in HSE06 is 2.54 eV, and without phonons nothing is absorbed between the two. The calculated cell is nearly 4 copies of a smaller one, whose bands it folds together, so the least direct gap here may be an indirect gap of that smaller cell.", "The transition across r²SCAN's least direct gap, at N in this cell's folded zone, is forbidden or nearly so: its Kane energy 2|p|²/m is under 0.01 eV. No transition at that point up to 3.0 eV higher has a mean Kane energy of 1 eV.", "Some polarisation reaches 1 per μm at 2.61 eV, but from 2.69 to 4.44 eV none does, and only at 4.48 eV do they all. In between, the strongest absorption falls back to 0.00 per μm, at 2.84 eV.", "Up to 10 eV, the mean ε₂, smoothed by 0.1 eV, has peaks of 0.47 at 4.9 eV, 0.50 at 6.2 eV and 0.64 at 7.1 eV.", "The mean index rises by 0.0208 from 656 to 486 nm, for an Abbe number of 22.2, which doesn't count, since the crystal absorbs at or near those wavelengths.", "Sunlight (AM1.5G) offers 5.7 mA/cm² above the band gap of 2.54 eV, of which a film 500 nm thick on a mirror, with no reflection at its front, absorbs 0.7. With only the radiative loss of a perfect absorber with that gap, a film's efficiency would be 1.3%. That is as uncertain as the absorption near the edge.", "The shift exceeds the gap that it corrects, so the strength of the absorption near the edge is uncertain. Where that absorption is strong, the index is uncertain too, even at long wavelengths. In a magnet one shift for all transitions is crude, and those within an ion's own shell, which colour many such crystals, are missing. Its magnetic order, with its orbitals, has less symmetry than the given structure, and so adds to any difference between polarisations. Domains, or warmth, would average that part out.", "The order of its spins splits polarisations that the given structure makes alike, so the spread of the onsets is unsure, and the birefringence may owe something to that order.", "A weaker band lies below the main absorption, and the onset at 1 per μm may be either's.", "The remaining notes are on the crystal's structure and ground state.", "The magnetic order is undecided, since the lowest states are too close to rank with confidence. The spins lie 7.1 Å or more apart and hardly couple, so they would be paramagnetic at all but the lowest temperatures.", "A distortion to a lower symmetry strains the crystal by up to 1.8% and shifts atoms by up to 0.07 Å, which is averaged out in the structure that is given.", "Without a U, the gap in r²SCAN of a compound with moments on an open d shell can be several times too narrow."]}, "run_times": {"this_property": ["HSE06 single point with band energies (20 atoms, 3×3×3 k-mesh, bands at 5 k-points, spin-polarised): 38 s on 16 vCPUs (Intel Xeon).", "r²SCAN single point with independent-particle optics (20 atoms, 192 k-points, 144 bands, k·p interpolation between the k-points, spin-polarised): 56 s on 16 vCPUs (Intel Xeon).", "r²SCAN single point with independent-particle optics (20 atoms, 192 k-points, 1 k-point for the optics, 26 empty bands, spin-polarised): 33 s on 16 vCPUs (Intel Xeon).", "Together these used 34 vCPU-minutes."]}}